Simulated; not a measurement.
{"formula": "Sc3PtGa5", "space_group": "P-62m", "property": "electron–phonon coupling and superconductivity", "method": {"name": "Harmonic phonons and their coupling to the electrons by linear response in PBEsol, with spin–orbit coupling, and then the isotropic Eliashberg equations, with an assumed μ* of 0.13, the conventional value (arXiv:cond-mat/9604124), which we take at the phonons' root mean square energy", "program": "dft", "known_error": "In our tests on 11 heavy superconductors it gave 0.4 to 3.4 times the measured transition temperatures, and typically 0.8 times."}, "notes": ["The mesh of phonons stands for a supercell 12 Å wide. The electrons' smearing of 0.4 eV, with which the phonons were calculated, can hide a weak charge-density wave. For the sums over the Fermi surface, the phonons and their coupling were interpolated onto a much denser mesh.", "With an eighth of the points on the mesh for the Fermi surface, λ comes out within 1%. The full mesh's density of states is within 3% of the converged one. The phonons' own mesh wasn't refined. At q = (0, 0, 0.5) and q = (0.5, 0, 0.5) in the reciprocal axes of the cell that is given, where a distortion would double the primitive cell, the phonons are merely interpolated, so an instability there could be missed.", "A transition temperature of zero means that none was found down to 0.1 K.", "It's in PBEsol since we don't run r²SCAN's linear response with spin–orbit coupling."], "caution": "Some of these results are doubtful; see the notes after them.", "values": {"electron_phonon_coupling_lambda": 0.16, "lambda_by_the_element_that_moves": {"Sc": 0.06, "Pt": 0.02, "Ga": 0.08}, "three_lowest_branches_share_of_lambda_percent": 15, "most_strongly_coupled_share_of_the_zone_that_gives_half_of_lambda_percent": 21, "superconducting_temperature_K": 0.0, "superconducting_temperature_at_other_mu_star_K": {"0.10": 0, "0.16": 0}, "superconducting_temperature_anisotropic_K": 0.0, "sommerfeld_coefficient_with_phonon_enhancement_mJ_per_K2_per_mol_of_formula_units": 6.1, "states_of_both_spins_at_fermi_level_per_eV_per_atom": 0.25, "plasma_energy_eV": 2.6, "root_mean_square_fermi_speed_1e6_m_per_s": 0.42, "coupling_weighted_logarithmic_mean_phonon_energy_meV": 19, "coupling_weighted_root_mean_square_phonon_energy_meV": 23, "lambda_times_mean_square_phonon_energy_meV2": 82, "phonon_energy_below_which_half_of_lambda_lies_meV": 23, "highest_phonon_energy_meV": 32}, "structure": {"cell": {"a": 6.653, "c": 4.086}, "sites": [["Sc", "3f", 0.4199, 0, 0], ["Pt", "1a", 0, 0, 0], ["Ga", "2d", "1/3", "2/3", 0.5], ["Ga", "3g", 0.7529, 0, 0.5]], "relaxed_in": "r²SCAN", "starting_structure": "a guess, made by putting other elements into another crystal's structure, and relaxing or resizing it with learned potentials"}, "ground_state": {"method": "r²SCAN", "program": "dft", "energy_above_hull_meV_per_atom": 0, "magnetic_order": "none"}, "notes_on_the_results": {"notes": ["The values aren't for the structure given, but for the one to which it relaxes again in PBEsol without spin–orbit coupling, where its volume is 1.9% smaller."]}, "run_times": {"this_property": ["PBEsol single point, 2 runs (9 atoms): 8 s (96 k-points) and 20 s (768 k-points) on 4 vCPUs (Intel Xeon).", "PBEsol relaxation (9 atoms, 324 k-points, 6 steps): 27 s on 4 vCPUs (Intel Xeon).", "PBEsol+SOC DFPT electron–phonon coupling with its ground state, Boltzmann resistivity and Eliashberg equations (9 atoms, 324 k-points, 12-point q-mesh, 6,144-point fine k- and q-mesh): 42 min on 60 vCPUs (Intel Xeon).", "Together these used 42 vCPU-hours."]}}